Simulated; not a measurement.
{"formula": "ZrTi2AuN", "space_group": "P4/mmm", "property": "relaxed structure and formation energy", "method": {"name": "r²SCAN", "program": "our DFT code", "known_error": "On compounds other than oxides and halides in our tests, it missed measured formation enthalpies by 0.06 eV per atom and volumes by 1.6% on average. Its competing phases and elements may have used any of our builds. Put on one zero, their energies agreed within 0.13 meV per atom in nine of ten, but about one magnetic run in fifty ended in another state."}, "notes": ["A learned potential took the relaxation's first steps, and DFT finished it. No distortion of lower symmetry was looked for, except any that an order of spins or orbitals brings, so the crystal may be unstable against one.", "The values with spin–orbit coupling rest on a further run, with no atom moved and the spins started along c. All the others leave it out. In our tests on six compounds, our DFT code and VASP differed by 0.01 eV per atom on average in the coupling's effect on the formation energy.", "The hull is built from a list of measured and predicted phases of these elements, in the same method. Most of those were relaxed by a learned potential and then loosely by DFT, which in a few left the potential's cell as it was.", "In our tests the cohesive energies of 22 transition metals missed by 0.4 eV per atom on average, and a compound carries its elements' errors in proportion.", "The states at the Fermi level are averaged over about 0.1 eV.", "Our list of phases has no other structure of this formula, so none was compared.", "r²SCAN can give a metal moments that are too large, or that the real one lacks, and can choose the wrong order."], "structure": {"cell": {"a": 4.128, "c": 4.468}, "sites": [["Zr", "1a", 0, 0, 0], ["Ti", "2e", 0, 0.5, 0.5], ["Au", "1c", 0.5, 0.5, 0], ["N", "1b", 0, 0, 0.5]], "relaxed_in": "r²SCAN", "before_relaxation": {"source": "a calculated one from the Alexandria database", "space_group": "P4/mmm", "cell": {"a": 4.157, "c": 4.481}, "sites": [["Zr", "1a", 0, 0, 0], ["Ti", "2e", 0, 0.5, 0.5], ["Au", "1c", 0.5, 0.5, 0], ["N", "1b", 0, 0, 0.5]]}}, "values": {"formation_energy_eV_per_atom": -1.116, "energy_above_hull_meV_per_atom": 26, "cohesive_energy_eV_per_atom": 5.77, "band_gap_eV": 0.0, "states_at_fermi_level_per_eV_per_atom": 0.46, "unenhanced_sommerfeld_coefficient_mJ_per_K2_per_mol_of_atoms": 1.09, "density_g_per_cm3": 8.68, "volume_Å3_per_atom": 15.22, "magnetic_order": "antiferromagnetic", "kind_of_order_is_decided_in_this_method": true, "net_moment_μB_per_formula_unit": 0.0, "formation_energy_with_spin_orbit_eV_per_atom": -1.137, "band_gap_with_spin_orbit_eV": 0.0, "states_at_fermi_level_with_spin_orbit_per_eV_per_atom": 0.48, "dimensions_of_bonding": 3, "is_polar": false, "nearest_neighbours_Å": {"Ti–N": 2.06, "Zr–N": 2.23, "Zr–Au": 2.92}, "neighbours": {"Zr": "2 N at 2.23 Å (180° apart), 4 Au at 2.92 Å and 8 Ti at 3.04 Å", "Ti": "2 N at 2.06 Å (180° apart), 4 Ti at 2.92 Å, 4 Zr at 3.04 Å and 4 Au at 3.04 Å", "Au": "4 Zr at 2.92 Å and 8 Ti at 3.04 Å [cuboctahedron]", "N": "4 Ti at 2.06 Å and 2 Zr at 2.23 Å [NTi₄Zr₂ octahedron]"}, "lowest_mixture_of_other_formulas": [{"formula": "Ti3AuN", "space_group": "Pm-3m", "share_of_atoms": 0.667, "formation_energy_eV_per_atom": -1.138, "structure_is_from": "Alexandria"}, {"formula": "Zr3AuN", "space_group": "Cmcm", "share_of_atoms": 0.333, "formation_energy_eV_per_atom": -1.151, "structure_is_from": "Alexandria"}], "energy_above_that_mixture_meV_per_atom": 26}, "notes_on_the_results": {"notes": ["The formation energy is relative to ω-Zr (lower in r²SCAN than its usual form), ω-Ti (lower in r²SCAN than its usual form), fcc Au and N₂ molecules."]}, "run_times": {"relaxation_and_ground_state": ["The learned potential PET-MAD, first guess at the structure, which DFT may not use (5 atoms): 13 s on 4 vCPUs (AMD EPYC).", "Our DFT code, r²SCAN single point, 13 runs: from 7 s (5 atoms, 128 k-points, spin-polarised) to 38 s (10 atoms, 576 k-points, spin-polarised) on 4 vCPUs (AMD EPYC), summing to 4.0 min.", "Our DFT code, r²SCAN single point (20 atoms, 192 k-points, spin-polarised, light settings): 19 s on 16 vCPUs (AMD EPYC).", "Our DFT code, r²SCAN relaxation (5 atoms, 490 k-points, spin-polarised, 5 steps): 17 s on 4 vCPUs (AMD EPYC).", "Our DFT code, r²SCAN relaxation, 3 runs (spin-polarised, 4 steps): from 8 s (5 atoms, 1,134 k-points) to 18 s (10 atoms, 576 k-points) on 16 vCPUs (AMD EPYC), summing to 37 s.", "Our DFT code, r²SCAN single point with band energies (10 atoms, 576 k-points, bands at 148 k-points, spin-polarised): 19 s on 16 vCPUs (AMD EPYC).", "Our DFT code, r²SCAN single point with density of states (10 atoms, 128 k-points, 1,024-point k-mesh for the density of states, spin-polarised): 12 s on 16 vCPUs (AMD EPYC).", "Our DFT code, r²SCAN+SOC single point with density of states (10 atoms, 128 k-points, 1,024-point k-mesh for the density of states): 26 s on 16 vCPUs (AMD EPYC).", "Together these used 48 vCPU-minutes."]}}